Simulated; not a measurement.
{"formula": "Ta14V", "space_group": "P4_2/mnm", "property": "orbital make-up of the electronic states", "method": {"name": "r²SCAN, with Löwdin's projections of the states", "program": "our DFT code", "known_error": "In our tests on 61 crystals, our DFT code and VASP agreed within 0.05 eV on a centre and 1 point on a share nine times in ten, but another choice of orbitals often changes a share by 10 to 60% of itself, and typically moves a centre by 0.1 eV, or by 0.3 for an early metal's d and 0.7 for a metal's p."}, "notes": ["Our DFT code projects the states on free atoms' orbitals, made orthogonal by Löwdin's method, and our own script averages over energy, so counts and shares are approximate.", "A shell's centre is the mean energy of the middle 80% of its filled states, over all its element's atoms, and its marks are the means around their 10% and 90% points. Its count includes its share of the bonds, so a formally empty shell has one too.", "Energies are from the Fermi level, and states are counted down to −17 eV. A shell may have gaps between its marks, so its centre is a mean and needn't be a level. Weight in a distant band can pull a mark far out, and the centre too.", "Densities of states are of both spins, and are converged to about 5%, except beside narrow peaks and in dips. Those at the Fermi level are averaged over about 0.1 eV, so beside a steep edge they take in its tail.", "The rest of the states lies in shells that aren't named, such as most elements' outer s, or in no orbital, as between the atoms. Most metals' empty p shells aren't projected on, so their neighbours' counts and shares take in part of that weight.", "These states are calculated without spin–orbit coupling, which would split Ta 5d."], "values": {"filled_shells": {"Ta 5d": {"electrons_per_atom": 4.0, "centre_eV": -1.8, "lower_mark_eV": -3.9, "upper_mark_eV": -0.5}, "V 3d": {"electrons_per_atom": 3.9, "centre_eV": -1.29, "lower_mark_eV": -3.3, "upper_mark_eV": -0.3}}, "states_at_the_fermi_level_per_eV_per_atom": 0.74, "mean_states_per_eV_per_atom_in_ranges_from_the_fermi_level": {"−1.5 to 0 eV": 1.48, "−0.3 to 0 eV": 0.88, "0 to 0.3 eV": 0.64, "0 to 1.5 eV": 0.7}, "shares_at_the_fermi_level_percent": {"Ta 5d": 79, "V 3d": 7, "the rest": 14}, "states_at_the_fermi_level_per_eV_per_atom_of_its_element": {"Ta 5d": 0.62, "V 3d": 0.75}}, "structure": {"cell": {"a": 10.128, "c": 5.288}, "sites": [["Ta", "4f", 0.3965, 0.3965, 0], ["Ta", "8i", 0.0669, 0.7427, 0], ["Ta", "8i", 0.1285, 0.4651, 0], ["Ta", "8j", 0.1789, 0.1789, 0.2509], ["V", "2a", 0, 0, 0]], "relaxed_in": "r²SCAN", "starting_structure": "a calculated one from the Open Quantum Materials Database"}, "ground_state": {"method": "r²SCAN", "program": "our DFT code", "energy_above_hull_meV_per_atom": 7, "magnetic_order": "none"}, "notes_on_the_results": {"notes": ["Within 1.5 eV of the Fermi level the density of states, per eV and atom and averaged over about 0.1 eV, is highest (2.13) at −1.25 eV. It stays above half of that from −1.93 to −0.33 eV, which reaches beyond those 1.5 eV. Within 1.5 eV of the Fermi level it is lowest (0.45) at +1.35 eV."]}, "run_times": {"this_property": ["Our DFT code, r²SCAN single point with density of states (30 atoms, 112 k-points, 637-point k-mesh for the density of states): 2.4 min on 16 vCPUs (Intel Xeon)."]}}